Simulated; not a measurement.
{"formula": "Ni5CoSe8", "space_group": "F-43m", "property": "Bader charges", "method": {"name": "r²SCAN, with Bader's analysis of the density", "program": "our DFT code", "known_error": "In our tests on over 100 crystals, our DFT code's and VASP's mean charges of an element differed by 0.01 e in the median, and by about 0.3 e at most, in perchlorates, where our DFT code's match a calculation with all the electrons."}, "notes": ["Sites are numbered by element in the order of the structure's list, and are given only where an element's atoms differ by 0.05 e or more.", "A Bader charge is not an oxidation state: in a salt it's usually smaller, and in an alloy it also counts how the atoms share the space.", "Our own script averages the atoms' charges, and gives any maximum of the density on a bond between two like atoms of a non-metal or metalloid to those atoms.", "Electrons between the atoms, as in an electride, count as an atom's unless the density has a maximum there.", "The remaining notes are on the crystal's structure and ground state.", "Without a U, r²SCAN can turn an insulating sulfide or selenide with moments into a metal, as r²SCAN did GaV₄S₈ in our tests, though most such metals had no gap in HSE06 either.", "r²SCAN can give a metal moments that are too large, or that the real one lacks, and can choose the wrong order."], "caution": "The crystal's structure or ground state is in some doubt; see the notes after the results.", "values": {"mean_charges_e": {"Ni": 0.53, "Co": 0.62, "Se": -0.41}, "charges_of_unlike_sites_e": {"Ni1": 0.42, "Ni2": 0.55, "Se1": -0.44, "Se2": -0.38}, "mean_basin_volumes_Å3": {"Ni": 11.3, "Co": 13.7, "Se": 22.5}}, "structure": {"cell": {"a": 10.001}, "sites": [["Ni", "4a", 0, 0, 0], ["Ni", "16e", 0.6254, 0.6254, 0.6254], ["Co", "4c", 0.25, 0.25, 0.25], ["Se", "16e", 0.3833, 0.3833, 0.3833], ["Se", "16e", 0.8669, 0.8669, 0.8669]], "relaxed_in": "r²SCAN", "starting_structure": "a calculated one from the Alexandria database"}, "ground_state": {"method": "r²SCAN", "program": "our DFT code", "energy_above_hull_meV_per_atom": 13, "magnetic_order": "ferrimagnetic"}, "notes_on_the_results": {"notes": ["The remaining notes are on the crystal's structure and ground state.", "The crystal lies 13 meV per atom above another structure of this formula, one from our own calculations in space group R-3m."]}, "run_times": {"this_property": ["Our DFT code, r²SCAN single point with Bader charges (14 atoms, 7×7×7 k-mesh, spin-polarised): 2.6 min on 4 vCPUs (AMD EPYC)."]}}